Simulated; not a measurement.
{"series": "Guests put into the same voids of amorphous W₄N, in which only the guest changes", "guest": "La", "host": "amorphous W₄N", "what": "One extra La atom, put in turn into each cell's roomiest void and the roomiest that lies 4.5 Å or more from that, and the lowest way that was found out of the place in which it comes to rest. That can be the site of a host atom, which it has pushed away. These are single hops, often uphill or with neighbours moving too, and not a path across the film.", "method": "Plane-wave PAW DFT in our DFT code, in neutral cells at the host's own lattice, with a Gaussian smearing of 0.1 eV and no vibrational terms. r²SCAN relaxed the atoms to about 0.025 eV/Å, and ran climbing-image elastic bands to 0.06, at the one k-point (¼, ¼, ¼) and without the program's default test that a top has only one unstable direction. Its energies are single points with a search for lower electronic states, on a shifted 2×2×2 mesh, with a smooth cutoff centred on 510 eV, and are extrapolated to no smearing. PBEsol and RPBE have the same structures, scaled to the host's volume in that functional, with no relaxation or search of their own, so a very low barrier can come out negative. They start from r²SCAN's state, or for a foreign guest from V to Ni afresh, with a moment on it.", "search": "The learned potential PET-MAD-S 1.6 let the guest fall, up to six times, to any lower state that it found within 2 Å or behind a barrier under 0.3 eV. It then pulled it in up to 16 directions until it rested in a well 2 Å or more away, and relaxed up to six of those paths. r²SCAN ran up to four of the lowest. From r²SCAN's start, another learned potential then made bands to up to 32 points around the guest, and r²SCAN ran up to three of the lowest. Where r²SCAN met a lower start, both searches proposed again from there, for up to six rounds in all. r²SCAN's lowest band from the last start that moves the guest 1.8 Å or more is given, with any that ends in a well preferred.", "definitions": "The solution energy is the cell's with the guest, less the host's and that of an atom of the guest's element. Where the host relaxed to a lower state once the guest was taken out, that state is the reference (host_settled_by_eV). The barrier is the path's top over its start, and the top over the element is the sum of those two. Any settling of the glass along the path counts in its top and end. Where the guest's resting place includes the chief moves of a still lower state, which the same cell reached once a guest was taken out in another run, that one is the reference (host_settled_in_another_run_by_eV). An element's reference is its crystal, relaxed in each functional: double hexagonal close-packed La. A rate is (kT/h) exp(−barrier/kT), with that prefactor assumed, for a guest that is already at the start. It ignores the hop back, and so is no rate of diffusion. Neighbours lie within 0.45 Å of the sum of the two covalent radii. Charges and volumes are Bader's, and are null where the program warned of unstable basins at or beside the guest, and for Be, whose charges proved erratic. Moments are Hirshfeld's, and in a host that is otherwise no magnet a small one on the cell alone may be an artefact. atoms_near lists those within 3.6 Å of the guest, by their x, y and z from it in Å. band is at the one k-point, and gives each image's distance of the guest from its start in Å, and its energy in eV. Of the other bands, an unfinished one was usually stopped as too high, so its top is no saddle, and one to no well ends under 0.05 eV below its top. band's_warnings are the program's own codes. estimated_change_at_a_relaxed_volume_eV comes from the pressures and the bulk modulus, and isn't included in any value.", "lab_check": "This missed its check. It rests on three loose measurements of Cu's activation energy, with a mark of 25% on average. The last probably includes the energy of solution, and our mean top over the element is 58% under it. We found no value that we could use for amorphous Ta–N, Ta–Si–N, Ti–Si–N, W–N or a carbide. In 32 scored cases in metallic glasses the same barrier was on average 53% off, and too low in all. So these single hops' barriers and rates shouldn't be taken for those of long-range diffusion. No solution energy was checked.", "known_errors": "Sites differ, so in nitrides and carbides a case's mean solution energy has a standard error of about 0.24 eV (34% of its typical size), and its mean barrier one of 0.23 eV (18%). In other hosts those are 0.16 eV (26%) and 0.18 eV (16%). A missed path leaves a barrier too high, and a missed site leaves a solution energy too high and usually its barrier too low. A settling of the glass that no run exposed counts as binding, and leaves a solution energy too low. The later rounds of the search lowered the first round's top by over 0.1 eV in 161 of 791 voids. In 5% of hops the motion across the top is chiefly the host's, so the barrier of the guest's own step may differ. In 15 cases, a search twice as hard from another seed moved 90 solution energies by a mean of 0.24 eV (31% of their mean size): 22 down and 14 up by over 0.1 eV, and at worst by 2.0. It moved 88 barriers by a mean of 0.29 eV (22% of their mean size): 22 down and 24 up by over 0.1 eV, and at worst by 2.5. It moved those 15 cases' mean barriers by a mean of 0.16 eV (12% of their mean size). Going from the one k-point to the mesh moved 1309 barriers of voids and vacancies by a mean of 0.05 eV (5% of their mean size), and a 3×3×3 mesh then moved 16 voids' barriers by a mean of 0.02 eV (1% of their mean size). VASP's r²SCAN, on the same structures, differed from 23 barriers by a mean of 0.005 eV (0.5% of their mean size). The test of a top's order left 13 voids' barriers unchanged, 12 of them in metallic glasses. Three more, in trial cells of nitrides, gave no comparison, as the repeat found a lower start. No larger cell was tried.", "the_host": {"cells": "3 periodic cells with no surface, chosen from four or five for a low energy and no strong Bragg peak, though so small a cell can be partly ordered or demixed. Learned potentials quenched them from the melt (NEP89, under 1 GPa, at about 200 and 600 K/ps; PET-MAD-S 1.6 at about 1000 K/ps), with springs to keep hot anions from pairing. The learned PET-MAD-S 1.6 annealed each briefly and kept whichever of 550 or more local disturbances, swaps of unlike atoms among them, lowered it, and r²SCAN relaxed it to about zero stress. Such a glass can still settle further, and a deposited film can be more porous, less pure or crystalline.", "atoms_in_a_cell": {"N": 20, "W": 80}, "in_r²SCAN_without_spin": {"density_g_cm3": 17.42, "one_cell's_rough_bulk_modulus_GPa": 300, "states_at_the_Fermi_level_per_eV_and_atom": 0.53, "mean_Bader_charges_e": {"N": -1.56, "W": 0.39}}}, "over_the_voids": {"solution_energy_eV": {"count": 6, "mean": {"r²SCAN": 1.84, "PBEsol": 1.65, "RPBE": 1.73}, "r²SCAN's_range": [-2.85, 4.19], "r²SCAN's_standard_error": 1.04, "methods'_agreement_beyond_0.05_eV": {"on_each_member's_sign": {"agree": 6, "disagree": 0}, "on_each_pair's_order": {"agree": 14, "disagree": 1}}}, "barrier_eV": {"count": 5, "mean": {"r²SCAN": 2.92, "PBEsol": 3.08, "RPBE": 2.74}, "r²SCAN's_range": [1.1, 4.52], "r²SCAN's_standard_error": 0.61, "methods'_agreement_beyond_0.05_eV": {"on_each_member's_sign": {"agree": 5, "disagree": 0}, "on_each_pair's_order": {"agree": 10, "disagree": 0}}}, "top_over_the_element_eV": {"count": 5, "mean": {"r²SCAN": 5.7, "PBEsol": 5.56, "RPBE": 5.36}, "r²SCAN's_range": [4.61, 7.66], "r²SCAN's_standard_error": 0.57, "methods'_agreement_beyond_0.05_eV": {"on_each_member's_sign": {"agree": 5, "disagree": 0}, "on_each_pair's_order": {"agree": 9, "disagree": 1}}}}, "voids": [{"cell": 1, "solution_energy_eV": {"r²SCAN": 2.65, "PBEsol": 2.2, "RPBE": 2.37}, "barrier_eV": {"r²SCAN": 2.07, "PBEsol": 2.49, "RPBE": 2.01}, "top_over_the_element_eV": {"r²SCAN": 4.72, "PBEsol": 4.69, "RPBE": 4.38}, "end_over_start_eV": {"r²SCAN": 1.34, "PBEsol": 1.71, "RPBE": 1.27}, "log10_of_the_hop's_rate_per_s": {"100 °C": {"r²SCAN": -15.1, "PBEsol": -20.7, "RPBE": -14.3, "spread": 6.4}, "400 °C": {"r²SCAN": -2.3, "PBEsol": -5.5, "RPBE": -1.9, "spread": 3.6}}, "in_r²SCAN": {"start's_distance_from_the_void_Å": 1.0, "at_the_start": {"neighbours": {"N": {"count": 2, "shortest_Å": 2.6, "mean_Å": 2.67}, "W": {"count": 16, "shortest_Å": 2.65, "mean_Å": 3.28}}, "charge_e": 0.98, "volume_Å³": 17.9, "moment_μB": 0.0, "atoms_near": "N -0.32 -1.56 2.05; W -2.13 -0.12 -1.57; N 0.35 1.73 2.09; W 2.72 0.55 0.59; W -1.08 0.42 2.65; W 0.55 2.78 -0.96; W 0.44 -1.51 -2.58; W 2.44 -1.57 -0.94; W 1.78 -1.77 1.93; W -1.07 2.83 1.13; W -2.39 -1.78 1.36; W -3.09 0.92 0.92; W 2.10 0.96 -2.44; W -0.54 1.34 -3.16; N -1.35 -3.26 0.27"}, "host_atoms_displaced_over_1_Å_at_the_start": {"N": 4, "W": 5}, "rise_in_the_cell's_pressure_on_insertion_GPa": 4.67, "estimated_change_at_a_relaxed_volume_eV": {"solution_energy": -0.34, "barrier": -0.44}, "at_the_top": {"neighbours": {"N": {"count": 3, "shortest_Å": 2.32, "mean_Å": 2.61}, "W": {"count": 14, "shortest_Å": 2.5, "mean_Å": 3.29}}, "charge_e": 1.08, "volume_Å³": 18.2, "moment_μB": 0.0, "atoms_near": "N 0.12 -0.93 2.13; N 0.88 2.05 1.07; W -1.72 0.65 -1.69; W -0.51 1.15 2.48; W 0.88 -0.87 -2.60; N -0.81 -2.93 0.10; W 2.83 -0.83 -0.90; W 2.21 -0.94 2.05; W -1.45 -2.24 -1.76; W 2.82 1.39 0.60; W 1.07 -3.02 -0.65; W -2.87 1.77 0.92; W 1.08 3.27 -0.70"}, "moving_most_across_the_top": "N, 2.5 Å from the guest", "at_the_end": {"neighbours": {"N": {"count": 4, "shortest_Å": 2.34, "mean_Å": 2.52}, "W": {"count": 16, "shortest_Å": 2.91, "mean_Å": 3.46}}, "charge_e": 1.4, "volume_Å³": 17.8, "moment_μB": 0.0}, "jump_Å": 2.85, "neighbours_left_behind": 10, "other_atoms_that_moved_over_1_Å": ["W 2.7", "W 1.5", "N 1.2"], "band": [[0.0, 0.0], [0.1, 0.45], [0.3, 0.68], [0.5, 1.06], [0.5, 1.55], [0.9, 1.98], [1.5, 1.59], [2.5, 0.88], [2.8, 0.2], [2.9, 0.65], [2.9, 1.11]], "band's_warnings": ["neb_end_point"], "moved_with_spin": false, "rise_in_the_cell's_pressure_from_start_to_top_GPa": 2.47}}, {"cell": 1, "took_the_site_of_a_host_atom": "W", "solution_energy_eV": {"r²SCAN": 4.19, "PBEsol": 3.95, "RPBE": 4.03}, "barrier_eV": {"r²SCAN": 1.1, "PBEsol": 1.07, "RPBE": 1.02}, "top_over_the_element_eV": {"r²SCAN": 5.29, "PBEsol": 5.01, "RPBE": 5.04}, "end_over_start_eV": {"r²SCAN": -1.61, "PBEsol": -1.56, "RPBE": -1.56}, "log10_of_the_hop's_rate_per_s": {"100 °C": {"r²SCAN": -2.0, "PBEsol": -1.5, "RPBE": -0.8, "spread": 1.2}, "400 °C": {"r²SCAN": 4.9, "PBEsol": 5.2, "RPBE": 5.5, "spread": 0.6}}, "in_r²SCAN": {"start's_distance_from_the_void_Å": 1.2, "at_the_start": {"neighbours": {"N": {"count": 4, "shortest_Å": 2.4, "mean_Å": 2.71}, "W": {"count": 16, "shortest_Å": 2.78, "mean_Å": 3.37}}, "charge_e": 1.18, "volume_Å³": 17.9, "moment_μB": 0.0, "atoms_near": "N 0.17 -1.32 2.00; N 1.56 1.05 -1.52; W -2.52 0.82 -0.83; W 2.08 -0.28 1.87; N -1.58 0.20 -2.48; W -0.79 2.80 0.67; W -0.12 1.89 -2.38; N -2.84 0.24 1.17; W 1.73 -2.34 -1.05; W -0.59 -2.98 0.60; W 3.16 0.13 -0.73; W -1.90 -1.32 2.45; W -1.58 -2.21 -2.01"}, "host_atoms_displaced_over_1_Å_at_the_start": {"N": 1, "W": 2}, "rise_in_the_cell's_pressure_on_insertion_GPa": 5.88, "estimated_change_at_a_relaxed_volume_eV": {"solution_energy": -0.53, "barrier": -0.14}, "at_the_top": {"neighbours": {"N": {"count": 3, "shortest_Å": 2.34, "mean_Å": 2.66}, "W": {"count": 15, "shortest_Å": 2.52, "mean_Å": 3.27}}, "charge_e": 0.81, "volume_Å³": 17.6, "moment_μB": 0.0, "atoms_near": "N 1.54 1.74 0.25; N -1.30 1.71 -1.11; W -1.96 -1.53 -0.38; W 2.26 -1.29 0.32; W -0.22 -1.59 2.26; W -2.00 2.12 0.80; W 1.00 1.91 2.18; W -0.54 1.08 -2.91; W 1.82 -1.05 -2.36; W 0.30 3.14 -0.61; N 0.22 0.31 3.20; W 0.20 -3.24 -0.08; W 2.45 1.41 -1.62; W -2.95 -0.33 1.57"}, "moving_most_across_the_top": "the guest", "at_the_end": {"neighbours": {"N": {"count": 4, "shortest_Å": 2.64, "mean_Å": 2.66}, "W": {"count": 15, "shortest_Å": 2.63, "mean_Å": 3.31}}, "charge_e": 0.97, "volume_Å³": 17.4, "moment_μB": 0.0}, "jump_Å": 3.59, "neighbours_left_behind": 12, "other_atoms_that_moved_over_1_Å": ["W 2.2", "W 1.6", "N 1.3", "W 1.1"], "band": [[0.0, 0.0], [0.7, 0.38], [0.8, 0.99], [1.1, 0.49], [1.1, 0.2], [1.4, 0.55], [2.0, 1.1], [2.4, 0.99], [3.0, 0.44], [3.4, -0.77], [3.6, -1.48]], "other_bands'_tops_eV": ["1.11", "1.25"], "moved_with_spin": false, "rise_in_the_cell's_pressure_from_start_to_top_GPa": 0.73}}, {"cell": 2, "took_the_site_of_a_host_atom": "W", "doubts": ["Some of these results are doubtful; see the notes after them."], "solution_energy_eV": {"r²SCAN": 3.15, "PBEsol": 2.84, "RPBE": 3.02}, "barrier_eV": {"r²SCAN": 4.52, "PBEsol": 4.68, "RPBE": 4.1}, "top_over_the_element_eV": {"r²SCAN": 7.66, "PBEsol": 7.52, "RPBE": 7.12}, "end_over_start_eV": {"r²SCAN": 0.1, "PBEsol": 0.3, "RPBE": 0.01}, "log10_of_the_hop's_rate_per_s": {"100 °C": {"r²SCAN": -48.1, "PBEsol": -50.3, "RPBE": -42.5, "spread": 7.8}, "400 °C": {"r²SCAN": -20.7, "PBEsol": -21.9, "RPBE": -17.5, "spread": 4.4}}, "host_settled_in_another_run_by_eV": {"r²SCAN": 0.21}, "in_r²SCAN": {"start's_distance_from_the_void_Å": 2.0, "at_the_start": {"neighbours": {"N": {"count": 2, "shortest_Å": 2.74, "mean_Å": 2.97}, "W": {"count": 16, "shortest_Å": 2.79, "mean_Å": 3.25}}, "charge_e": 1.09, "volume_Å³": 18.3, "moment_μB": 0.0, "atoms_near": "N -0.96 -0.25 -2.56; W 0.40 -1.38 2.39; W -1.63 -2.34 0.37; W 2.90 0.87 -0.35; W -2.36 -0.22 1.92; W -1.82 2.42 0.54; W 0.69 2.65 -1.52; W 1.11 0.36 -2.94; W -1.69 1.56 -2.21; N -1.44 1.59 2.38; W -0.18 -2.08 -2.48; W 2.72 -1.59 0.80; W 2.14 0.71 2.51; W 2.39 -1.65 -1.76; W 1.47 3.00 0.97; W 0.68 -3.44 -0.01"}, "host_atoms_displaced_over_1_Å_at_the_start": {"N": 1, "W": 3}, "rise_in_the_cell's_pressure_on_insertion_GPa": 5.66, "estimated_change_at_a_relaxed_volume_eV": {"solution_energy": -0.66, "barrier": -0.82}, "at_the_top": {"neighbours": {"N": {"count": 1, "shortest_Å": 3.0, "mean_Å": 3.0}, "W": {"count": 16, "shortest_Å": 2.8, "mean_Å": 3.32}}, "charge_e": 1.09, "volume_Å³": 19.3, "moment_μB": 0.0, "atoms_near": "W 0.05 -1.95 -2.01; W 1.08 2.53 -0.96; W -1.54 -2.19 1.24; N -1.44 -0.71 -2.54; W -1.71 0.35 2.51; W -0.37 2.74 1.54; W 1.80 0.31 -2.59; W 0.49 -1.24 2.91; W -2.32 2.31 -0.13; W 2.67 -1.69 -1.19; W 3.27 0.82 0.27; W -2.81 -1.37 -1.33; W 2.84 -1.55 1.43; N -0.62 3.46 -0.42; W 0.85 -3.37 0.73; W -3.51 0.07 0.63"}, "moving_most_across_the_top": "W, 3.3 Å from the guest", "at_the_end": {"neighbours": {"N": {"count": 3, "shortest_Å": 2.38, "mean_Å": 2.61}, "W": {"count": 16, "shortest_Å": 2.7, "mean_Å": 3.31}}, "charge_e": 1.13, "volume_Å³": 17.6, "moment_μB": 0.0}, "jump_Å": 2.99, "neighbours_left_behind": 9, "other_atoms_that_moved_over_1_Å": ["W 3.5", "W 2.7", "N 1.9", "N 1.3", "W 1.1", "W 1.1"], "band": [[0.0, 0.0], [0.1, 0.4], [0.5, 3.74], [0.7, 4.4], [0.8, 3.45], [1.0, 3.24], [1.0, 3.07], [2.4, 3.22], [2.9, 2.96], [3.0, 0.61], [3.0, 0.07]], "moved_with_spin": false, "rise_in_the_cell's_pressure_from_start_to_top_GPa": 3.29}, "notes_on_the_results": {"doubts": ["The motion across the top is chiefly that of other atoms, so the barrier of the hopping atom's own step may differ."]}}, {"cell": 2, "solution_energy_eV": {"r²SCAN": 3.14, "PBEsol": 2.95, "RPBE": 2.94}, "barrier_eV": {"r²SCAN": 3.08, "PBEsol": 3.28, "RPBE": 2.79}, "top_over_the_element_eV": {"r²SCAN": 6.22, "PBEsol": 6.24, "RPBE": 5.73}, "end_over_start_eV": {"r²SCAN": 2.77, "PBEsol": 2.96, "RPBE": 2.46}, "log10_of_the_hop's_rate_per_s": {"100 °C": {"r²SCAN": -28.7, "PBEsol": -31.5, "RPBE": -24.8, "spread": 6.7}, "400 °C": {"r²SCAN": -9.9, "PBEsol": -11.4, "RPBE": -7.7, "spread": 3.7}}, "in_r²SCAN": {"start's_distance_from_the_void_Å": 2.8, "at_the_start": {"neighbours": {"N": {"count": 4, "shortest_Å": 2.48, "mean_Å": 2.63}, "W": {"count": 17, "shortest_Å": 2.87, "mean_Å": 3.5}}, "charge_e": 1.44, "volume_Å³": 18.6, "moment_μB": 0.0, "atoms_near": "N 1.42 0.68 -1.91; N -0.79 -1.74 1.63; N 1.54 1.93 1.05; N -1.85 1.50 -1.54; W -2.44 1.39 0.55; W 1.51 -1.31 -2.32; W 2.40 -1.86 0.46; W 1.38 0.72 2.79; W -1.93 -2.70 0.13; W -0.13 2.94 1.56; W -2.58 -0.77 2.03; W -3.12 -0.29 -1.27; W 1.60 2.65 -1.50; W -1.43 -2.08 -2.53"}, "host_atoms_displaced_over_1_Å_at_the_start": {"W": 3}, "rise_in_the_cell's_pressure_on_insertion_GPa": 6.98, "estimated_change_at_a_relaxed_volume_eV": {"solution_energy": -0.74, "barrier": -0.73}, "at_the_top": {"neighbours": {"N": {"count": 2, "shortest_Å": 2.34, "mean_Å": 2.41}, "W": {"count": 16, "shortest_Å": 2.75, "mean_Å": 3.41}}, "charge_e": 1.2, "volume_Å³": 18.8, "moment_μB": 0.0, "atoms_near": "N 2.23 -0.70 0.05; N -2.34 0.50 0.68; W 0.03 0.96 -2.58; W -2.56 -1.48 0.28; W 2.67 1.23 0.47; W -1.59 2.35 1.01; W -1.67 -0.41 2.51; W 2.49 -0.45 -1.99; W 1.95 -2.64 -0.27; W 0.43 1.41 3.07; N 2.15 0.51 2.66; W -0.83 -3.26 -0.85; W -2.15 -1.30 -2.46; W 0.64 3.36 -0.90; W -0.70 -3.08 1.69"}, "moving_most_across_the_top": "N, 5.1 Å from the guest", "at_the_end": {"neighbours": {"N": {"count": 2, "shortest_Å": 2.32, "mean_Å": 2.41}, "W": {"count": 15, "shortest_Å": 2.75, "mean_Å": 3.37}}, "charge_e": 1.22, "volume_Å³": 18.9, "moment_μB": 0.0}, "jump_Å": 2.28, "neighbours_left_behind": 11, "other_atoms_that_moved_over_1_Å": ["N 1.4", "W 1.3", "N 1.3", "N 1.2", "W 1.2", "W 1.1", "W 1.1", "W 1.0", "W 1.0"], "band": [[0.0, 0.0], [0.2, 0.44], [0.6, 1.02], [1.6, 1.95], [1.8, 2.43], [2.3, 2.99], [2.3, 2.72]], "moved_with_spin": false, "rise_in_the_cell's_pressure_from_start_to_top_GPa": 2.89}}, {"cell": 3, "no_barrier": "The search confirmed no path to another well. That sets no bound on its barrier.", "solution_energy_eV": {"r²SCAN": -2.85, "PBEsol": -2.5, "RPBE": -2.75}, "in_r²SCAN": {"start's_distance_from_the_void_Å": 2.5, "at_the_start": {"neighbours": {"N": {"count": 5, "shortest_Å": 2.45, "mean_Å": 2.73}, "W": {"count": 12, "shortest_Å": 3.14, "mean_Å": 3.53}}, "charge_e": 1.72, "volume_Å³": 20.3, "moment_μB": 0.0, "atoms_near": "N -2.37 -0.38 0.50; N 0.13 1.32 -2.10; N 1.92 -1.96 -0.42; N -1.15 1.90 1.92; N 1.13 2.79 0.30; W -1.80 1.62 -1.99; W 1.71 -0.29 2.76; W -2.77 1.62 0.79; W 2.59 1.65 1.34; W 3.22 -0.81 0.46; W 0.49 -3.34 -0.53; N -0.94 -2.83 1.67; N -0.23 -0.55 3.42; W -1.53 -2.26 -2.19"}, "host_atoms_displaced_over_1_Å_at_the_start": {"N": 6, "W": 9}, "rise_in_the_cell's_pressure_on_insertion_GPa": 6.48, "estimated_change_at_a_relaxed_volume_eV": {"solution_energy": -0.62}}}, {"cell": 3, "took_the_site_of_a_host_atom": "W", "doubts": ["Some of these results are doubtful; see the notes after them."], "solution_energy_eV": {"r²SCAN": 0.78, "PBEsol": 0.43, "RPBE": 0.76}, "barrier_eV": {"r²SCAN": 3.83, "PBEsol": 3.89, "RPBE": 3.79}, "top_over_the_element_eV": {"r²SCAN": 4.61, "PBEsol": 4.32, "RPBE": 4.55}, "end_over_start_eV": {"r²SCAN": -0.45, "PBEsol": -0.48, "RPBE": -0.46}, "log10_of_the_hop's_rate_per_s": {"100 °C": {"r²SCAN": -38.8, "PBEsol": -39.7, "RPBE": -38.3, "spread": 1.4}, "400 °C": {"r²SCAN": -15.5, "PBEsol": -16.0, "RPBE": -15.2, "spread": 0.8}}, "in_r²SCAN": {"start's_distance_from_the_void_Å": 1.6, "at_the_start": {"neighbours": {"N": {"count": 3, "shortest_Å": 2.54, "mean_Å": 2.73}, "W": {"count": 16, "shortest_Å": 2.87, "mean_Å": 3.38}}, "charge_e": 1.13, "volume_Å³": 18.9, "moment_μB": 0.0, "atoms_near": "N 1.63 -1.95 0.18; N -1.22 -1.26 2.03; W -1.93 1.45 -1.55; N -0.84 -1.98 -2.06; W -2.86 -0.51 0.86; W 0.75 -2.18 1.98; W 0.74 0.06 -2.96; W 2.25 2.06 0.11; W -0.82 0.58 2.92; W 2.96 -0.58 1.06; W 2.47 -1.34 -1.57; W -2.18 2.16 0.98; W 0.35 -3.30 -0.95; W -0.22 3.34 -0.94"}, "host_atoms_displaced_over_1_Å_at_the_start": {"N": 1, "W": 3}, "rise_in_the_cell's_pressure_on_insertion_GPa": 5.19, "estimated_change_at_a_relaxed_volume_eV": {"solution_energy": -0.4, "barrier": -0.09}, "at_the_top": {"neighbours": {"N": {"count": 3, "shortest_Å": 2.39, "mean_Å": 2.56}, "W": {"count": 18, "shortest_Å": 3.06, "mean_Å": 3.49}}, "charge_e": 1.43, "volume_Å³": 18.6, "moment_μB": 0.0, "atoms_near": "N 2.13 -0.30 1.03; N -2.00 -0.29 -1.64; N -0.71 0.41 2.56; W -2.84 -1.14 -0.04; W 1.27 1.69 -2.24; W 3.03 0.33 -0.69; W -2.41 1.23 1.60; W 1.30 -0.27 2.90; W -1.52 -1.49 2.39; W -1.25 -2.10 -2.26; W -0.84 3.10 -0.87; W -1.26 1.02 -2.95; W 0.97 -0.96 -3.13; W -1.08 -3.24 0.16; W 1.45 3.11 0.68"}, "moving_most_across_the_top": "W, 3.8 Å from the guest", "at_the_end": {"neighbours": {"N": {"count": 2, "shortest_Å": 2.36, "mean_Å": 2.48}, "W": {"count": 16, "shortest_Å": 2.9, "mean_Å": 3.32}}, "charge_e": 1.28, "volume_Å³": 18.2, "moment_μB": 0.0}, "jump_Å": 2.61, "neighbours_left_behind": 8, "other_atoms_that_moved_over_1_Å": ["W 3.3", "W 2.9", "W 2.4", "N 1.7"], "band": [[0.0, 0.0], [0.0, 1.11], [1.2, 1.23], [1.3, 1.45], [1.5, 2.32], [1.6, 2.69], [1.9, 3.8], [2.0, 3.39], [2.2, 1.51], [2.5, 0.37], [2.6, -0.41]], "proposed_paths_that_gave_no_band": 1, "moved_with_spin": false, "rise_in_the_cell's_pressure_from_start_to_top_GPa": 0.55}, "notes_on_the_results": {"doubts": ["The motion across the top is chiefly that of other atoms, so the barrier of the hopping atom's own step may differ."]}}], "run_times": ["a search for paths on the learned potential PET-MAD-S 1.6 (101 atoms): 3,566 s on 16 vCPUs (Intel Xeon).", "r²SCAN relaxations and elastic bands in our DFT code, for a guest in a void, 8 runs (101 atoms): 15 to 132 s each on one H100.", "searches for saddles and their ends with a learned potential, and not DFT, 6 runs (101 atoms): 2 to 26 s each on one shared H100.", "searches for lower electronic states, and single points in r²SCAN, PBEsol and RPBE, in our DFT code, 6 runs (101 atoms): 32 to 96 s each on one H100.", "a search for paths on the learned potential PET-MAD-S 1.6, 3 runs (101 atoms): 481 to 1,194 s each on 4 vCPUs (AMD EPYC).", "r²SCAN relaxation of an element's crystal in our DFT code (4 atoms): 338 s on 8 vCPUs (AMD EPYC).", "PBEsol relaxation of an element's crystal in our DFT code (4 atoms): 19 s on 8 vCPUs (AMD EPYC).", "RPBE relaxation of an element's crystal in our DFT code (4 atoms): 20 s on 8 vCPUs (AMD EPYC).", "searches for lower electronic states, and single points in r²SCAN, PBEsol and RPBE, in our DFT code, 3 runs (100 atoms): 28 to 32 s each on one H200."]}